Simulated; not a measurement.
{"material": "amorphous Sb₂₅In₁₀Te₄₉Se₁₆", "family": "selector and phase-change alloys", "design": {"base": "Te", "second": "In", "second_percent": 10, "third": "Se", "third_percent": 16, "fourth": "Sb", "fourth_percent": 25}, "nominal_atomic_percent": {"In": 10.0, "Sb": 25.0, "Se": 16.0, "Te": 49.0}, "method": "One cell of this glass, which learned potentials quenched from the melt and DFT then relaxed. One cell's values scatter about the glass's. The melts were cooled under a load, which was chosen to bring six trial glasses near their measured densities. So fast a quench leaves more disorder than a real glass has, and the composition may really crystallise or unmix. VASP then calculated the cells in r²SCAN+rVV10 at one k-point, without spin. A cell counts as relaxed if no force is over 0.15 eV/Å. A learned potential proposes how the ions follow a strain or a field, and directions in which it slides are pinned. That can leave one cell's modulus a fifth too high. The moduli are Voigt's averages, an upper bound. Neighbours are counted within 0.4 Å of the sum of their covalent radii but not across four-membered rings, and their means are over the atoms. The mean bond length averages each kind of bond's median. The formation energy is from the elements' crystals and molecules, whose runs had their own cutoff and k-meshes, with no correction. The electrons' responses are plain r²SCAN's. The spectrum is of independent electrons on a finer mesh, with the empty bands raised by HSE06's shift. Tauc's line is fitted where α is 100,000 to 400,000 per cm. The index is at 1550 nm, from that spectrum alone. The index leaves out the defects' absorption, below the Tauc gap or under 0.25 eV in r²SCAN. A nearly gapless cell's index can be a fifth from the others'.", "check_against_measurements": {"summary": "Against measurements on chalcogenide films and glasses, this method's mean error, and its root-mean-square error in a change, were: density 3% low and 4% (32 cases, and 1 with no value); Young's modulus 14% low and 20% (32 cases); index 7% high and 11% (18 cases); dielectric constant κ 4% high and 24% (8 cases, and 2 with no value); Tauc gap 22% low and 29% (27 cases). Over amorphous materials of all sorts, they were 1% high and 2% for 50 bond lengths, and 1% high and 13% for 53 coordination numbers. Between like materials the Tauc gap did no better than predicting no change. There were too few cases to judge dielectric constant κ. No formation energy or thermal conductivity was compared.", "properties": {"density": {"bar": "met", "least_change_taken_as_resolved": "10%"}, "Young's modulus": {"bar": "missed, with an error in a change of 20%, against a bar of 13% and 44% for predicting no change", "least_change_taken_as_resolved": "22%"}, "refractive index": {"bar": "missed, with an error in a change of 11%, against a bar of 3.5% and 22% for predicting no change", "least_change_taken_as_resolved": "13%"}, "mean bond length": {"bar": "missed, with an error in a change of 2.7% among films, against a bar of 2% and 22% for predicting no change", "least_change_taken_as_resolved": "4%"}, "mean coordination number": {"bar": "missed, with an error in a change of 13% (15% among films), against a bar of 10% and 69% for predicting no change", "least_change_taken_as_resolved": "17%"}}, "failed": {"Tauc gap, between like materials": "an error in a change of 29%, against a bar of 9% and 24% for predicting no change"}}, "atoms_in_the_cell": {"In": 10, "Sb": 26, "Se": 16, "Te": 50}, "density_g_per_cm3": 5.667, "youngs_modulus_gpa": 20.117, "mean_coordination": 2.922, "mean_bond_length_angstrom": 2.837, "formation_energy_ev_per_atom": -0.122, "refractive_index": 4.269, "tauc_gap_ev": 0.744, "bulk_modulus_gpa": 17.669, "shear_modulus_gpa": 7.677, "electronic_dielectric_constant": 15.139, "hse06_gap_between_levels_at_gamma_ev": 0.766, "failures": [], "structure_from_the_learned_potential": {"cubic_cell_side_angstrom": 15.073, "positions_angstrom": {"In": [[9.707, 4.566, 0.247], [2.826, 2.58, 5.498], [14.637, 1.95, 7.287], [12.517, 5.558, 2.697], [5.508, 8.272, 12.65], [3.991, 0.121, 12.042], [6.549, 1.267, 9.673], [5.618, 5.964, 5.297], [10.602, 11.804, 4.523], [1.57, 6.496, 4.572]], "Sb": [[7.579, 11.361, 1.413], [2.523, 10.105, 6.487], [0.921, 10.73, 14.186], [10.176, 6.095, 10.027], [0.43, 1.891, 2.551], [4.581, 13.021, 8.384], [7.87, 8.993, 4.834], [1.341, 6.463, 12.431], [5.685, 7.823, 1.73], [12.125, 8.093, 12.676], [1.228, 12.948, 9.705], [10.263, 2.391, 8.356], [11.516, 11.454, 14.783], [3.939, 3.749, 10.736], [9.748, 0.608, 1.002], [9.892, 10.13, 7.924], [15.046, 10.363, 3.278], [6.594, 3.247, 2.119], [12.528, 13.683, 8.944], [12.684, 7.608, 6.246], [13.058, 14.934, 14.689], [14.646, 3.468, 14.334], [6.839, 2.262, 13.327], [1.748, 13.861, 4.784], [3.606, 9.991, 0.048], [6.487, 6.759, 8.922]], "Se": [[0.298, 3.405, 5.073], [13.304, 12.744, 13.362], [8.3, 11.328, 6.107], [3.145, 11.018, 9.34], [10.969, 6.662, 0.954], [14.278, 6.055, 13.849], [12.931, 8.197, 3.758], [1.474, 4.122, 1.137], [10.509, 6.055, 12.633], [3.886, 1.279, 9.646], [3.616, 4.966, 4.016], [12.003, 10.827, 6.524], [1.808, 0.444, 6.963], [5.883, 10.018, 3.199], [6.388, 4.103, 7.031], [4.671, 10.72, 12.915]], "Te": [[7.202, 3.806, 10.68], [6.898, 4.904, 14.852], [1.897, 13.436, 12.405], [0.262, 11.773, 6.245], [6.858, 0.637, 0.8], [3.399, 6.786, 14.328], [2.553, 9.077, 3.656], [5.793, 2.086, 5.519], [0.708, 0.555, 14.976], [12.765, 2.925, 1.435], [0.479, 7.339, 6.964], [12.004, 1.036, 6.602], [0.459, 4.372, 8.813], [9.547, 7.534, 6.915], [7.11, 13.39, 3.521], [14.192, 9.285, 0.685], [12.289, 4.752, 5.511], [14.389, 0.453, 10.03], [10.253, 10.23, 12.584], [12.981, 12.703, 2.635], [10.513, 14.592, 10.789], [1.112, 3.12, 11.292], [9.339, 3.081, 2.728], [0.224, 6.197, 2.092], [9.595, 14.423, 4.007], [12.619, 1.441, 12.273], [1.229, 12.632, 1.877], [4.138, 7.12, 10.386], [3.919, 2.455, 13.647], [14.034, 14.785, 4.154], [7.307, 0.187, 7.211], [8.914, 13.243, 8.768], [7.907, 8.309, 10.727], [4.411, 12.19, 5.685], [3.198, 1.02, 3.063], [7.593, 6.26, 3.325], [9.997, 2.28, 13.597], [6.777, 14.635, 11.95], [3.148, 4.464, 7.894], [12.241, 8.03, 9.834], [7.542, 8.485, 14.814], [12.139, 3.95, 9.683], [9.602, 4.239, 6.259], [6.763, 11.62, 9.57], [13.963, 11.432, 10.12], [5.542, 8.431, 6.698], [9.833, 9.973, 2.484], [0.714, 9.157, 11.847], [3.901, 12.676, 1.133], [9.256, 13.176, 14.51]]}}, "structure_relaxed_by_dft": {"cubic_cell_side_angstrom": 15.189, "positions_angstrom": {"In": [[10.001, 4.697, 15.173], [2.946, 2.627, 5.424], [14.937, 2.202, 7.341], [12.838, 5.855, 2.608], [4.454, 8.364, 12.194], [4.032, 15.176, 12.308], [6.484, 1.126, 9.792], [5.764, 5.899, 5.164], [10.722, 12.162, 4.482], [1.681, 6.478, 4.294]], "Sb": [[7.566, 11.511, 1.412], [2.699, 10.233, 6.881], [0.648, 11.086, 14.653], [10.332, 6.182, 10.047], [0.424, 1.811, 2.617], [5.291, 12.761, 8.807], [8.108, 9.137, 4.702], [1.003, 6.219, 12.192], [5.764, 7.963, 1.674], [12.059, 8.003, 13.006], [1.638, 12.991, 9.816], [10.22, 2.474, 8.447], [11.573, 11.61, 14.765], [4.006, 3.688, 11.248], [9.876, 0.628, 1.138], [10.193, 10.406, 7.849], [15.089, 10.472, 3.65], [6.773, 3.449, 1.992], [12.727, 14.21, 8.867], [12.559, 7.537, 6.398], [13.146, 15.03, 14.603], [14.8, 3.338, 14.533], [7.128, 2.176, 13.37], [1.814, 14.016, 5.038], [3.335, 10.019, 0.126], [5.468, 6.73, 8.945]], "Se": [[0.352, 3.387, 4.951], [13.262, 12.894, 13.18], [8.465, 11.436, 6.101], [3.476, 11.073, 9.648], [11.096, 6.833, 0.91], [14.245, 5.908, 13.878], [12.718, 8.275, 3.938], [1.506, 3.967, 1.133], [10.106, 6.281, 12.689], [3.799, 1.341, 9.977], [3.736, 4.919, 3.842], [12.224, 11.148, 6.371], [1.916, 0.589, 7.087], [5.979, 10.1, 3.278], [6.47, 4.023, 6.913], [4.446, 10.755, 13.148]], "Te": [[7.283, 3.65, 10.736], [7.123, 4.899, 14.707], [1.826, 13.532, 12.598], [0.435, 11.954, 6.705], [7.018, 0.705, 0.883], [3.355, 6.329, 13.842], [2.507, 9.264, 3.984], [5.891, 2.004, 5.403], [0.658, 0.415, 15.109], [12.917, 3.07, 1.622], [0.487, 6.94, 6.77], [12.159, 1.09, 6.851], [0.774, 4.742, 8.636], [9.682, 7.687, 6.996], [7.057, 13.482, 3.824], [14.365, 9.262, 1.12], [12.358, 4.78, 5.504], [14.701, 0.62, 10.106], [10.33, 10.244, 12.691], [13.103, 13.031, 2.617], [10.686, 14.898, 10.696], [1.137, 3.371, 11.556], [9.524, 3.266, 2.547], [0.461, 6.415, 1.705], [9.484, 14.718, 4.112], [12.78, 1.559, 12.242], [1.234, 12.705, 2.167], [2.999, 7.69, 9.833], [4.197, 2.381, 13.863], [14.202, 14.846, 4.416], [7.39, 0.143, 7.319], [9.126, 13.431, 8.768], [7.005, 8.259, 10.831], [4.58, 12.241, 6.093], [3.171, 0.865, 3.111], [7.745, 6.347, 3.222], [10.252, 2.248, 13.716], [6.746, 14.494, 11.981], [3.472, 4.326, 7.867], [12.588, 7.884, 10.178], [7.53, 8.879, 14.978], [12.178, 4.094, 9.668], [9.703, 4.203, 6.198], [7.42, 11.065, 9.811], [14.745, 11.103, 10.107], [5.576, 8.346, 6.574], [9.897, 10.249, 2.498], [0.253, 9.48, 12.271], [3.908, 12.501, 1.381], [9.33, 13.289, 14.63]]}}, "run_times": ["melt and quench on a learned NEP in LAMMPS, and an anneal on PET-MAD-S 1.6, 6 runs (98 to 102 atoms): 945 to 1,541 s each on 4 vCPUs (AMD EPYC).", "r²SCAN+rVV10 relaxation in VASP, 6 runs (98 to 102 atoms): 762 to 2,425 s each on 16 vCPUs (AMD EPYC, Intel Xeon).", "r²SCAN response to a field in VASP, with no result, 3 runs: 74 to 158 s each on 16 vCPUs (AMD EPYC, Intel Xeon).", "r²SCAN+rVV10 elastic constants in VASP, 5 runs (98 to 102 atoms): 962 to 2,632 s each on 16 vCPUs (AMD EPYC, Intel Xeon).", "HSE06 levels in VASP, 4 runs (98 to 102 atoms): 213 to 380 s each on 16 vCPUs (AMD EPYC, Intel Xeon).", "r²SCAN optical spectrum in VASP, 4 runs (98 to 102 atoms): 483 to 827 s each on 16 vCPUs (AMD EPYC, Intel Xeon).", "r²SCAN response to a field in VASP (102 atoms): 3,728 s on 16 vCPUs (AMD EPYC).", "r²SCAN+rVV10 force constants in VASP (102 atoms): 646 s on 16 vCPUs (AMD EPYC).", "r²SCAN+rVV10 elastic constants in VASP, with no result: 1,204 s on 16 vCPUs (AMD EPYC)."]}